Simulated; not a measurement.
{"material": "amorphous SiO₂/largely crystalline HfO₂ with an oxide layer of 50% La and 50% Mo", "family": "dipole layers between amorphous silica and largely crystalline hafnia", "design": {"dopant": "La", "codopant": "Mo", "share": 50}, "added_cations_1e14_per_cm2": {"La": 3.63, "Mo": 3.63}, "method": "Learned potentials made this structure. NEP89 quenched the two films, and PET-MAD relaxed them, and then, with every mass set to 25 u, melted the middle of the stack at 5000 K, held it at 3200 K for 4.5 ps, cooled it to 1400 K in 9 ps and then to 100 K, and relaxed it. r²SCAN at 500 eV (PAW, Γ point, dipole correction) then relaxed it for up to 12 steps, towards 0.12 eV/Å. Atoms tagged 0 stayed where the potentials put them, and those tagged 2 moved as one body. The undoped stacks' and crystalline oxides' values were calculated beforehand in the DFT code, with the same PAW files. A threshold shift is the vacuum step of a blank, which is the same stack with a layer of HfO₂, less this stack's.", "check_against_measurements": "This method missed its check: for six elements, differences between mean shifts were 0.32 V off, where 0.25 was allowed and predicting no change gives 0.44. That supports a large change's direction, and not its size. The other quantities are unchecked. No measured shift was compared for Mo.", "limits": "There is no silicon channel, gate metal or fixed charge, and the layer was put at the interface by hand. The potentials have no explicit long-range electrostatics. PET-MAD's energies favour large dipoles more than r²SCAN's do, so it probably exaggerates differences between layers. The slab's free faces can set its gap. The melt's height is fixed by an assumed volume for each oxide, which the added thickness mostly repeats.", "note": "This is one small glass. Its step scatters from glass to glass by 0.6 to 1.2 V, depending on the layer, so only the mean of many is a prediction. A state's shares are as the DFT code divides it among the atoms, and another division would give other shares.", "zero_of_the_shifts": "The blank only adds HfO₂ to HfO₂, which should shift nothing, yet its vacuum step lies 0.26 ± 0.05 V from that of the stack with no layer, for an unknown cause. So the zero of these shifts is unsure by about that much, and those from the blank were mostly more negative than the measured ones.", "threshold_shift_of_all_cells_V": {"mean": -0.446, "standard_error": 0.066, "cells": 127, "mean_from_the_stack_with_no_layer": -0.179}, "r2SCAN": {"vacuum_step_hafnia_less_silica_eV": -0.846, "slab_gap_eV": 2.012, "highest_filled_state_shares": {"Si": 0.08, "O": 0.92, "Hf": 0.0, "La": 0.0, "Mo": 0.0}, "lowest_empty_state_shares": {"Si": 0.01, "O": 0.41, "Hf": 0.02, "La": 0.02, "Mo": 0.56}, "threshold_shift_V": -0.755, "largest_force_left_eV_per_angstrom": 0.781, "dopants": {"La": {"effective_coordination_number": 5.51, "oxygen_bond_angstrom": 2.423, "share_of_its_oxygens_on_Si": 0.5, "share_of_its_oxygens_on_Hf": 0.32}, "Mo": {"effective_coordination_number": 3.88, "oxygen_bond_angstrom": 1.771, "share_of_its_oxygens_on_Si": 0.06, "share_of_its_oxygens_on_Hf": 0.44}}, "Si_O_Si_bridges": 43, "oxygens_on_one_Si": 10, "O_O_bonds": 0}, "structure_from_the_learned_potentials": {"cell_angstrom": [10.5, 10.5, 30.0], "elements": "Si Si Si Si O Si O O O O O O O O Si O Si O O O O Si Si O Si O Si Si O Si O Si O O Si O O Si Si O Si O O O Si O Si O O O O O O O O Si O O O Si O O O O O O Si O O O Si O O O O Hf Hf Hf O O Hf O Hf O Hf O O Hf O O Hf Hf O O Hf Hf O O Hf Hf O O O O Hf O O Hf O Hf O O Hf O O O O O O O Hf O O O O Hf Hf O O O O O Hf Hf O O O O O O O O Hf Hf O O O O La O O Mo O O Mo La O La O La Mo O O O O O Mo O O O", "tags": "10110101010010101001100110010000001010010001110011011111001011010101111012222222211112211112212111111122111221212121221211121121221112221212222211111111111111111111111111", "positions_angstrom": [[4.421, 1.141, 10.744], [0.029, 0.477, 6.15], [6.85, 1.37, 17.501], [1.442, 1.051, 9.807], [0.359, 4.674, 5.51], [9.377, 2.503, 10.959], [9.82, 3.483, 7.533], [2.76, 0.807, 10.768], [0.684, 6.24, 7.72], [5.848, 10.022, 14.295], [0.181, 1.954, 5.498], [3.672, 9.9, 7.802], [10.395, 7.469, 10.059], [10.15, 7.222, 5.522], [4.414, 3.867, 9.446], [7.643, 7.976, 5.599], [10.334, 6.114, 9.086], [6.54, 6.491, 7.398], [8.519, 3.264, 5.23], [6.423, 9.867, 7.473], [1.234, 8.359, 12.37], [5.299, 6.483, 8.409], [2.772, 0.63, 7.2], [4.533, 2.565, 20.533], [8.332, 10.114, 11.306], [7.267, 3.893, 7.452], [9.726, 9.904, 8.671], [1.903, 4.976, 10.868], [4.418, 3.445, 7.901], [9.18, 8.419, 6.026], [9.658, 9.838, 5.35], [4.358, 3.107, 6.331], [4.987, 6.878, 5.319], [2.139, 1.494, 8.428], [10.31, 4.797, 12.87], [1.559, 10.446, 6.358], [6.918, 9.766, 11.958], [0.732, 6.16, 6.09], [6.57, 6.749, 5.809], [5.087, 8.0, 9.05], [3.713, 6.039, 5.982], [9.44, 8.628, 7.645], [3.912, 6.239, 7.586], [4.984, 2.566, 10.242], [5.229, 9.618, 8.386], [10.446, 9.757, 14.406], [8.556, 4.02, 8.407], [9.779, 0.637, 7.594], [4.914, 0.928, 12.252], [9.931, 6.35, 12.391], [2.232, 6.563, 5.589], [0.374, 2.067, 10.443], [5.283, 5.274, 9.531], [9.297, 8.965, 11.978], [8.479, 3.069, 9.726], [10.313, 7.737, 11.686], [7.074, 5.351, 5.159], [8.817, 5.601, 8.73], [9.409, 3.666, 12.073], [9.993, 3.36, 5.921], [0.538, 4.954, 9.964], [2.95, 3.973, 10.144], [3.708, 4.437, 5.634], [0.671, 10.086, 9.541], [3.584, 1.677, 6.242], [1.361, 4.544, 12.362], [7.146, 3.866, 5.827], [2.576, 6.416, 10.873], [5.013, 10.421, 9.843], [8.508, 9.973, 9.714], [5.463, 9.96, 12.76], [5.812, 2.971, 5.597], [9.772, 3.266, 20.121], [0.746, 6.615, 24.788], [7.75, 6.614, 24.781], [4.25, 10.496, 23.311], [5.999, 2.66, 24.411], [7.749, 10.498, 23.312], [5.999, 4.131, 23.018], [9.501, 6.659, 22.826], [9.498, 2.66, 24.418], [2.099, 8.116, 18.503], [6.072, 6.849, 20.668], [5.981, 5.068, 19.348], [0.896, 9.73, 19.102], [6.0, 6.658, 22.825], [9.5, 4.131, 23.027], [2.414, 6.751, 17.126], [8.093, 5.63, 17.056], [4.069, 5.393, 21.191], [7.854, 4.193, 19.522], [7.75, 5.246, 23.308], [7.745, 3.808, 24.838], [0.8, 5.59, 21.057], [0.749, 5.248, 23.314], [0.675, 4.345, 19.136], [2.171, 3.207, 19.912], [1.86, 7.846, 15.429], [9.906, 1.366, 17.18], [2.705, 1.431, 20.733], [2.616, 10.326, 14.42], [9.06, 1.707, 15.362], [2.496, 1.411, 22.828], [2.498, 9.384, 23.027], [9.294, 1.437, 20.764], [0.793, 0.503, 21.079], [0.753, 8.227, 20.69], [0.747, 10.498, 23.314], [6.001, 1.408, 22.828], [4.096, 4.226, 19.576], [2.495, 6.662, 22.83], [2.56, 0.39, 19.047], [4.249, 5.246, 23.31], [4.471, 6.374, 17.094], [4.251, 6.613, 24.784], [9.74, 0.514, 19.072], [9.498, 9.382, 23.022], [4.25, 3.805, 24.836], [4.251, 0.155, 21.241], [6.0, 9.38, 23.021], [5.992, 1.079, 20.7], [7.75, 0.161, 21.215], [7.779, 5.367, 21.194], [0.748, 1.365, 24.789], [0.276, 3.099, 17.607], [9.512, 7.026, 20.731], [2.499, 2.66, 24.414], [7.424, 2.561, 20.563], [7.748, 9.056, 24.839], [0.746, 9.058, 24.839], [2.539, 5.588, 18.939], [9.407, 5.598, 19.205], [2.479, 6.994, 20.627], [2.498, 7.91, 24.415], [4.25, 9.055, 24.838], [0.749, 3.808, 24.841], [4.474, 9.146, 17.03], [7.749, 1.365, 24.788], [4.295, 7.792, 20.516], [4.248, 1.363, 24.783], [2.499, 4.132, 23.025], [9.498, 1.411, 22.832], [5.999, 7.908, 24.411], [9.498, 7.909, 24.412], [9.599, 8.052, 18.651], [2.77, 5.171, 15.662], [5.616, 4.419, 15.123], [5.891, 1.648, 16.246], [8.063, 3.747, 15.405], [7.951, 0.203, 17.175], [3.44, 2.52, 15.096], [9.415, 6.819, 17.322], [4.397, 8.837, 12.308], [6.46, 7.749, 18.684], [1.488, 9.066, 14.175], [7.96, 9.967, 14.994], [7.785, 2.735, 17.814], [3.647, 0.816, 16.851], [0.838, 0.008, 17.114], [3.117, 8.495, 10.558], [4.064, 3.967, 15.826], [7.755, 7.882, 20.895], [8.741, 1.158, 11.665], [0.532, 5.928, 17.252], [9.865, 4.68, 14.387], [9.333, 7.85, 15.949], [5.594, 7.792, 17.164], [5.874, 0.873, 18.702], [4.078, 3.426, 17.583], [6.719, 7.893, 15.86]]}, "structure_after_r2SCAN": {"cell_angstrom": [10.5, 10.5, 30.0], "elements": "Si Si Si Si O Si O O O O O O O O Si O Si O O O O Si Si O Si O Si Si O Si O Si O O Si O O Si Si O Si O O O Si O Si O O O O O O O O Si O O O Si O O O O O O Si O O O Si O O O O Hf Hf Hf O O Hf O Hf O Hf O O Hf O O Hf Hf O O Hf Hf O O Hf Hf O O O O Hf O O Hf O Hf O O Hf O O O O O O O Hf O O O O Hf Hf O O O O O Hf Hf O O O O O O O O Hf Hf O O O O La O O Mo O O Mo La O La O La Mo O O O O O Mo O O O", "tags": "10110101010010101001100110010000001010010001110011011111001011010101111012222222211112211112212111111122111221212121221211121121221112221212222211111111111111111111111111", "positions_angstrom": [[4.439, 1.128, 10.731], [0.029, 0.477, 6.15], [7.646, 0.938, 17.162], [1.452, 1.059, 9.809], [0.359, 4.674, 5.51], [9.404, 2.516, 10.968], [9.82, 3.483, 7.533], [2.773, 0.8, 10.753], [0.684, 6.24, 7.72], [5.643, 9.832, 14.306], [0.181, 1.954, 5.498], [3.672, 9.9, 7.802], [10.402, 7.462, 10.069], [10.15, 7.222, 5.522], [4.443, 3.862, 9.44], [7.643, 7.976, 5.599], [10.332, 6.114, 9.086], [6.54, 6.491, 7.398], [8.519, 3.264, 5.23], [6.441, 9.885, 7.462], [1.271, 8.243, 12.403], [5.299, 6.483, 8.409], [2.772, 0.63, 7.2], [5.3, 2.061, 20.171], [8.353, 10.101, 11.298], [7.267, 3.893, 7.452], [9.726, 9.904, 8.671], [1.935, 4.989, 10.754], [4.418, 3.445, 7.901], [9.18, 8.419, 6.026], [9.658, 9.838, 5.35], [4.358, 3.107, 6.331], [4.987, 6.878, 5.319], [2.139, 1.494, 8.428], [10.463, 4.79, 12.84], [1.559, 10.446, 6.358], [6.992, 9.771, 12.096], [0.732, 6.16, 6.09], [6.57, 6.749, 5.809], [5.096, 8.009, 9.021], [3.713, 6.039, 5.982], [9.44, 8.628, 7.645], [3.912, 6.239, 7.586], [4.996, 2.573, 10.27], [5.245, 9.618, 8.363], [10.531, 9.428, 14.509], [8.556, 4.02, 8.407], [9.779, 0.637, 7.594], [4.934, 0.851, 12.225], [9.932, 6.302, 12.373], [2.232, 6.563, 5.589], [0.388, 2.072, 10.439], [5.316, 5.265, 9.519], [9.337, 8.963, 11.979], [8.492, 3.097, 9.751], [10.349, 7.702, 11.71], [7.074, 5.351, 5.159], [8.817, 5.601, 8.73], [9.497, 3.63, 12.129], [9.993, 3.36, 5.921], [0.52, 4.923, 9.93], [2.955, 3.952, 10.066], [3.708, 4.437, 5.634], [0.667, 10.095, 9.544], [3.584, 1.677, 6.242], [1.481, 4.592, 12.268], [7.146, 3.866, 5.827], [2.577, 6.433, 10.639], [5.044, 10.437, 9.808], [8.496, 9.937, 9.708], [5.414, 9.868, 12.733], [5.812, 2.971, 5.597], [10.568, 2.734, 19.72], [1.532, 6.073, 24.365], [8.535, 6.073, 24.358], [5.035, 9.954, 22.887], [6.784, 2.119, 23.988], [8.534, 9.956, 22.889], [6.784, 3.589, 22.595], [10.287, 6.118, 22.402], [10.284, 2.118, 23.994], [2.878, 7.615, 18.095], [6.866, 6.31, 20.251], [6.741, 4.524, 18.96], [1.678, 9.205, 18.694], [6.786, 6.117, 22.402], [10.285, 3.59, 22.604], [3.094, 6.258, 16.721], [8.729, 5.036, 16.899], [4.826, 4.86, 20.776], [8.645, 3.706, 19.103], [8.535, 4.704, 22.885], [8.53, 3.266, 24.415], [1.612, 5.055, 20.659], [1.535, 4.706, 22.89], [1.463, 3.782, 18.72], [2.97, 2.671, 19.48], [2.4, 7.484, 15.162], [10.679, 0.803, 16.661], [3.493, 0.889, 20.3], [2.751, 10.144, 14.119], [9.663, 1.359, 14.994], [3.281, 0.87, 22.405], [3.283, 8.842, 22.604], [10.08, 0.903, 20.327], [1.574, -0.055, 20.651], [1.546, 7.701, 20.275], [1.532, 9.956, 22.891], [6.786, 0.866, 22.405], [4.869, 3.697, 19.175], [3.281, 6.12, 22.407], [3.289, -0.103, 18.586], [5.034, 4.705, 22.886], [5.162, 5.992, 16.596], [5.036, 6.071, 24.36], [10.58, 0.033, 18.595], [10.283, 8.841, 22.599], [5.035, 3.264, 24.413], [5.036, -0.374, 20.803], [6.785, 8.838, 22.598], [6.777, 0.592, 20.292], [8.531, -0.363, 20.776], [8.549, 4.849, 20.786], [1.534, 0.824, 24.365], [1.088, 2.474, 17.21], [10.311, 6.505, 20.333], [3.284, 2.118, 23.991], [8.224, 2.041, 20.136], [8.533, 8.515, 24.415], [1.531, 8.516, 24.416], [3.319, 5.07, 18.513], [10.232, 5.057, 18.858], [3.27, 6.445, 20.221], [3.283, 7.369, 23.992], [5.035, 8.513, 24.414], [1.534, 3.266, 24.418], [5.333, 8.754, 16.946], [8.534, 0.824, 24.364], [5.091, 7.249, 20.083], [5.034, 0.822, 24.36], [3.284, 3.591, 22.602], [10.284, 0.869, 22.408], [6.785, 7.367, 23.988], [10.283, 7.368, 23.988], [10.38, 7.504, 18.231], [3.386, 4.713, 15.24], [6.2, 4.004, 14.616], [6.847, 1.173, 15.764], [8.516, 3.305, 15.134], [8.712, -0.263, 16.849], [4.093, 2.069, 14.681], [10.124, 6.209, 16.977], [4.477, 8.724, 12.134], [7.291, 7.129, 18.238], [1.636, 8.854, 14.247], [8.093, 9.878, 14.651], [8.545, 2.283, 17.462], [4.368, 0.261, 16.274], [1.633, -0.598, 16.567], [3.08, 8.521, 10.475], [4.692, 3.534, 15.392], [8.544, 7.351, 20.473], [8.743, 1.154, 11.63], [1.267, 5.352, 16.896], [10.228, 4.6, 14.375], [10.017, 7.131, 15.565], [6.345, 7.352, 16.793], [6.579, 0.504, 18.277], [4.858, 2.969, 17.121], [7.372, 7.627, 15.41]]}, "run_times": ["melt and quench of 2 cells with the learned potential PET-MAD, 64 runs (170 atoms): 2,538 to 6,444 s each on 4 vCPUs (AMD EPYC, Intel Xeon).", "r²SCAN relaxation, 128 runs (170 atoms): 143 to 1,009 s each on 16 vCPUs (AMD EPYC, Intel Xeon).", "HSE06 single point, 4 runs (170 atoms): 505 to 1,265 s each on 16 vCPUs (AMD EPYC, Intel Xeon)."]}